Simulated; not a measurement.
{"formula": "Hf2MoGa", "space_group": "P4/mmm", "property": "plasma frequency and Fermi velocity", "method": {"name": "r²SCAN", "program": "The DFT code and BoltzTraP2 26.3.1", "known_error": "In our tests on 28 metals, its plasma frequencies missed the measured ones by 13% in the median and were mostly too high, most of all in the magnets Fe and FeSn, at 1.7 and 2.6 times the measured."}, "notes": ["BoltzTraP2 interpolated the bands from 256 irreducible k-points. The sums over the Fermi surface are at 300 K, without spin–orbit coupling. The plasma frequency is Drude's, unscreened. All electrons are taken to have one mean free path λ, which isn't calculated. Correlations that make electrons heavier are left out."], "values": {"plasma_frequency_eV": 4.34, "rms_fermi_velocity_1e5_m_per_s": 5.08, "resistivity_times_mean_free_path_1e-16_ohm_m2": 13.8, "lowest_plasma_frequency_eV": 3.55, "highest_plasma_frequency_eV": 4.69, "resistivity_times_mean_free_path_along_best_axis_1e-16_ohm_m2": 11.7, "resistivity_times_mean_free_path_along_worst_axis_1e-16_ohm_m2": 21.2}, "structure": {"cell": {"a": 3.406, "c": 6.305}, "sites": [["Hf", "2g", 0, 0, 0.2417], ["Mo", "1c", 0.5, 0.5, 0], ["Ga", "1d", 0.5, 0.5, 0.5]], "relaxed_in": "r²SCAN", "starting_structure": "a calculated one from the Alexandria database"}, "ground_state": {"method": "r²SCAN", "program": "dft", "energy_above_hull_meV_per_atom": 21, "magnetic_order": "none"}, "notes_on_the_results": {"notes": ["The plasma frequency is 4.69 eV in the ab plane and 3.55 along c, with a root mean square of 4.34. On their own k-mesh, these sums have 0.51 states per eV and atom at the Fermi level.", "The resistivity times λ is 11.7 × 10⁻¹⁶ Ω m² in the ab plane and 21.2 along c, with a harmonic mean of 13.8."]}, "run_times": {"this_property": ["r²SCAN single point with band energies, 3 runs (4 atoms, 576 k-points): from 11 s (bands at 105 k-points) to 17 s (bands at 320 k-points) on 4 vCPUs (AMD EPYC), summing to 41 s.", "BoltzTraP2, band interpolation and Boltzmann transport, 2 runs (4 atoms, 5 bands): 7 s (105 irreducible k-points) and 7 s (256 irreducible k-points) on 4 vCPUs (AMD EPYC).", "Together these used 3.7 vCPU-minutes."]}}